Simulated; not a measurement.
{"formula": "Hf2Ta5Fe6", "space_group": "R-3m", "property": "relaxed structure and formation energy", "method": {"name": "r²SCAN", "program": "dft", "known_error": "On magnetic metals in our tests, it missed measured formation enthalpies by 0.08 eV per atom and volumes by 2% on average. Its competing phases and elements may have used any of our builds. Put on one zero, their energies agreed within 0.13 meV per atom in nine of ten, but about one magnetic run in fifty ended in another state."}, "notes": ["A learned potential took the relaxation's first steps, and DFT finished it. No distortion of lower symmetry was looked for, except any that an order of spins or orbitals brings, so the crystal may be unstable against one.", "The values with spin–orbit coupling rest on a further run, with no atom moved and the spins started along c. All the others leave it out.", "The hull is built from a list of measured and predicted phases of these elements, in the same method. Most of those were relaxed by a learned potential and then loosely by DFT, which in a few left the potential's cell as it was.", "In our tests the cohesive energies of 22 transition metals missed by 0.4 eV per atom on average, and a compound carries its elements' errors in proportion.", "The states at the Fermi level are averaged over about 0.1 eV.", "A label such as Ta1 counts that element's sites, in the structure's order.", "The formation energy is relative to hcp Hf, bcc Ta and ferromagnetic bcc Fe.", "Our list of phases has no other structure of this formula, so none was compared.", "r²SCAN puts the magnetic metals Cr, Fe and Co too low in energy beside many of their compounds, so one that has been made can seem unstable, most of all where that element is among its competing phases. In our tests, the formation energies of CoSb, Co₂P, Zr₂Co, HfCo₂, FeGe, FeSi and Cr₃Si lay about 0.1 to 0.2 eV per atom above measured ones, but those of Pt's alloys with Cr or Fe (CrPt₃, FePt, FePt₃ and Fe₃Pt) lay about as far below.", "r²SCAN can give a metal moments that are too large, or that the real one lacks, and can choose the wrong order."], "values": {"formation_energy_eV_per_atom": -0.095, "energy_above_hull_meV_per_atom": 55, "cohesive_energy_eV_per_atom": 6.29, "band_gap_eV": 0.0, "states_at_fermi_level_per_eV_per_atom": 0.77, "unenhanced_sommerfeld_coefficient_mJ_per_K2_per_mol_of_atoms": 1.82, "density_g_per_cm3": 13.39, "volume_Å3_per_atom": 15.23, "magnetic_order": "antiferromagnetic", "kind_of_order_is_decided_in_this_method": true, "net_moment_μB_per_formula_unit": 0.0, "formation_energy_with_spin_orbit_eV_per_atom": -0.102, "band_gap_with_spin_orbit_eV": 0.0, "states_at_fermi_level_with_spin_orbit_per_eV_per_atom": 0.77, "dimensions_of_bonding": 3, "is_polar": false, "nearest_neighbours_Å": {"Fe–Fe": 2.45, "Ta–Ta": 2.53, "Ta–Fe": 2.6, "Hf–Ta": 2.83}, "neighbours": {"Hf": "4 Ta (1 at 2.83 and 3 at 2.92 Å), 9 Fe (6 at 2.98 and 3 at 3.02 Å) and 3 Hf at 3.05 Å", "Ta1": "6 Fe at 2.60 Å and 6 Hf at 2.92 Å [icosahedron]", "Ta2": "6 Fe (3 at 2.82 and 3 at 2.87 Å) and 9 Ta (3 at 2.87, 3 at 3.13 and 3 at 3.15 Å)", "Ta3": "7 Ta (1 at 2.53, 3 at 3.13 and 3 at 3.15 Å), 6 Fe at 2.76 Å and 1 Hf at 2.83 Å", "Fe": "4 Fe (2 at 2.45 and 2 at 2.53 Å), 5 Ta at 2.60 to 2.87 Å and 3 Hf (2 at 2.98 and 1 at 3.02 Å) [icosahedron]"}, "lowest_mixture_of_other_formulas": [{"formula": "HfFe2", "space_group": "Fd-3m", "share_of_atoms": 0.462, "formation_energy_eV_per_atom": -0.256, "structure_is_from": "the Materials Project"}, {"formula": "Ta7Fe6", "space_group": "R-3m", "share_of_atoms": 0.333, "formation_energy_eV_per_atom": -0.089, "structure_is_from": "the Materials Project"}, {"formula": "Ta", "space_group": "P-42_1m", "share_of_atoms": 0.205, "formation_energy_eV_per_atom": -0.01, "lies_below_the_elements_reference": true, "structure_is_from": "the Materials Project"}], "energy_above_that_mixture_meV_per_atom": 55}, "structure": {"cell": {"a": 4.979, "c": 27.676}, "sites": [["Hf", "6c", 0, 0, 0.3519], ["Ta", "3a", 0, 0, 0], ["Ta", "6c", 0, 0, 0.1672], ["Ta", "6c", 0, 0, 0.4543], ["Fe", "18h", 0.164, 0.836, 0.7445]], "relaxed_in": "r²SCAN", "before_relaxation": {"source": "a calculated one, made by putting other elements into a structure from the Materials Project or the Crystallography Open Database and relaxing it with the learned potential PET-OMat", "space_group": "R-3m", "cell": {"a": 4.994, "c": 26.99}, "sites": [["Hf", "6c", 0, 0, 0.3496], ["Ta", "3a", 0, 0, 0], ["Ta", "6c", 0, 0, 0.1662], ["Ta", "6c", 0, 0, 0.4522], ["Fe", "18h", 0.1623, 0.8377, 0.7453]]}}, "run_times": {"relaxation_and_ground_state": ["The learned potential PET-OMat, first guess at the structure, which DFT may not use (13 atoms): 8 s on 4 vCPUs (AMD EPYC).", "r²SCAN single point, 23 runs: from 9 s (13 atoms, 50 k-points, spin-polarised) to 5.8 min (13 atoms, 196 k-points, spin-polarised, light settings) on 4 vCPUs, summing to 36 min.", "r²SCAN relaxation, 3 runs (spin-polarised): from 19 s (13 atoms, 242 k-points, 7 steps) to 2.0 min (26 atoms, 120 k-points, 6 steps) on 16 vCPUs, summing to 2.9 min.", "r²SCAN single point, 2 runs (13 atoms, spin-polarised, light settings): 40 s (196 k-points) and 50 s (200 k-points) on 4 vCPUs.", "r²SCAN single point with band energies (26 atoms, 256 k-points, bands at 88 k-points, spin-polarised): 1.8 min on 16 vCPUs (AMD EPYC).", "r²SCAN single point with density of states (26 atoms, 64 k-points, 512-point k-mesh for the density of states, spin-polarised): 86 s on 4 vCPUs (Intel Xeon 6975P-C).", "r²SCAN+SOC single point with density of states (26 atoms, 64 k-points, 512-point k-mesh for the density of states): 7 s on one H100 GPU.", "Together these used 3.8 vCPU-hours and 7 s of an H100."]}}